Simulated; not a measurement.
{"formula": "La2Co2Si2C", "space_group": "C2/m", "property": "orbital make-up of the electronic states", "method": {"name": "r²SCAN, with Löwdin's projections of the states", "program": "our DFT code", "known_error": "In our tests on 61 crystals, our DFT code and VASP agreed within 0.05 eV on a centre and 1 point on a share nine times in ten, but another choice of orbitals often changes a share by 10 to 60% of itself, and typically moves a centre by 0.1 eV, or by 0.3 for an early metal's d and 0.7 for a metal's p."}, "notes": ["Our DFT code projects the states on free atoms' orbitals, made orthogonal by Löwdin's method, and our own script averages over energy, so counts and shares are approximate.", "A shell's centre is the mean energy of the middle 80% of its filled states, over all its element's atoms, and its marks are the means around their 10% and 90% points. Its count includes its share of the bonds, so a formally empty shell has one too.", "Energies are from the Fermi level, and states are counted down to −12 eV, or −17 for La 5d, Si 3p and C 2p. A shell may have gaps between its marks, so its centre is a mean and needn't be a level. Weight in a distant band can pull a mark far out, and the centre too.", "Densities of states are of both spins, and are converged to about 5%, except beside narrow peaks and in dips. Those at the Fermi level are averaged over about 0.1 eV, so beside a steep edge they take in its tail.", "The rest of the states lies in shells that aren't named, such as most elements' outer s, or in no orbital, as between the atoms. Most metals' empty p shells aren't projected on, so their neighbours' counts and shares take in part of that weight.", "The d shell of La is wide enough to take in part of the neighbours' states, so its weight in the filled states and at the Fermi level can be too high.", "The f shell of La is empty in the free atom, so its count is mixed in from other states, and its weight in the filled states and at the Fermi level depends much on the projection.", "The remaining notes are on the crystal's structure and ground state.", "r²SCAN puts the magnetic metals Cr, Fe and Co too low in energy beside many of their compounds, so one that has been made can seem unstable, most of all where that element is among its competing phases.", "r²SCAN can give a metal moments that are too large, or that the real one lacks, and can choose the wrong order."], "structure": {"cell": {"a": 10.983, "b": 3.981, "c": 7.098, "beta": 126.91}, "sites": [["La", "4i", 0.4406, 0, 0.6902], ["Co", "4i", 0.1847, 0, 0.0701], ["Si", "4i", 0.1921, 0, 0.7556], ["C", "2a", 0, 0, 0]], "relaxed_in": "r²SCAN", "starting_structure": "a calculated one from the Alexandria database"}, "values": {"filled_shells": {"La 5d": {"electrons_per_atom": 2.2, "centre_eV": null, "lower_mark_eV": null, "upper_mark_eV": -0.5}, "La 4f": {"electrons_per_atom": 0.2, "centre_eV": -1.96, "lower_mark_eV": -5.7, "upper_mark_eV": -0.2}, "Co 3d": {"electrons_per_atom": 7.8, "centre_eV": -2.51, "lower_mark_eV": -4.4, "upper_mark_eV": -1.0}, "Si 3p": {"electrons_per_atom": 2.9, "centre_eV": -2.9, "lower_mark_eV": -4.9, "upper_mark_eV": -0.9}, "C 2p": {"electrons_per_atom": 3.1, "centre_eV": -3.9, "lower_mark_eV": -5.2, "upper_mark_eV": -1.6}}, "states_at_the_fermi_level_per_eV_per_atom": 0.5, "mean_states_per_eV_per_atom_in_ranges_from_the_fermi_level": {"−1.5 to 0 eV": 0.6, "−0.3 to 0 eV": 0.51, "0 to 0.3 eV": 0.52, "0 to 1.5 eV": 0.65}, "shares_at_the_fermi_level_percent": {"Co 3d": 38, "La 5d": 27, "Si 3p": 16, "C 2p": 6, "La 4f": 6, "the rest": 7}, "states_at_the_fermi_level_per_eV_per_atom_of_its_element": {"La 5d": 0.47, "La 4f": 0.099, "Co 3d": 0.67, "Si 3p": 0.28, "C 2p": 0.22}}, "ground_state": {"method": "r²SCAN", "program": "our DFT code", "energy_above_hull_meV_per_atom": 9, "magnetic_order": "antiferromagnetic"}, "notes_on_the_results": {"notes": ["Part of La 5d lies far down, among the s bands, which pull its lower mark down to −8.5 eV, and can pull its centre too, which comes out at −2.89 eV, so neither is given as a value.", "Within 1.5 eV of the Fermi level the density of states, per eV and atom and averaged over about 0.1 eV, is highest (1.09) at the lower end of that range. Within 1.5 eV of the Fermi level it is lowest (0.41) at −1.00 eV."]}, "run_times": {"this_property": ["Our DFT code, r²SCAN single point with density of states (14 atoms, 210 k-points, 1,440-point k-mesh for the density of states, spin-polarised): 5.8 min on 16 vCPUs (AMD EPYC)."]}}